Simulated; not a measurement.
{"step": "H2* → 2 H*", "covered_by": "Al*, 19 in the cell, or 16.4 a nm²", "face": "Al₃Sc(111)", "about": "Part of a network of reactions for the thermal atomic layer deposition of Al3Sc on itself. The slab was cut from the crystal at rev-vdW-DF2's lattice (a = 4.094 Å), and is 7.3 Å thick, with its lowest 50% of atoms held and Al and Sc outermost. In rev-vdW-DF2 it had the lowest surface energy of 9 endings of 5 low-index faces that aren't polar, each in its smallest cell, at chemical potentials midway between those of the film's equilibria with its two neighbouring solids. In rev-vdW-DF2's tests of this slab with Cl, CO and an adatom, a finer k-mesh than the energies' moved an energy of adsorption by up to 0.03 eV (2.3%), a wider cell (where the site was the same) by 0.04 eV (2.8%), and more held layers by 0.11 eV (7.6%), where the percentages are of those energies' mean size.", "method": "Plane-wave PAW DFT in our DFT code. rev-vdW-DF2 made the structures and vibrations, from starts that learned potentials proposed, and r²SCAN+rVV10, optB88-vdW and RPBE are single points on those structures. optB88-vdW is close kin to rev-vdW-DF2, so their agreement shows little. RPBE has no dispersion, so it binds large fragments too weakly, to the slab and to each other. A star marks what is adsorbed. Energies are electronic, with no zero-point energy unless they say so. PET-MAD ran with D3 dispersion. The slab is Al48Sc16, with its lowest 32 atoms held, in a cell of 1.16 nm² by 27.5 Å, with a dipole correction. Its k-mesh is 2×2 shifted for structures and 3×3 shifted for energies, which are extrapolated from a Gaussian smearing of 0.2 eV. Each energy had a search for lower electronic states. rev-vdW-DF2's also tested for a magnet, and the other methods have spin only where it found one. In a bond or a structure the slab's atoms are marked (s) and the layer's (l), and z is from the slab's highest atom under the layer alone. Atoms count as bonded within 1.22 times the sum of their covalent radii plus 0.1 Å, and hollows of different stacking aren't told apart. Wavenumbers are with the slab held still, so by the reduced mass the stretch of a bond to one of its atoms is too low, by up to about half where that atom is much the lighter. The layer is held still too, so the stretch of a heavy atom's bond to one of its light atoms can be several times too low. The layer serves as the surface. Its atoms stay near their places in the lowest arrangement found in which all touch the slab, and none of the slab's moves by over about 1.8 Å. Each energy is taken against that layer alone. Whatever the equation names is added to the whole layer. Whether such a layer would form, or last at a process's temperature, isn't tested here. Each reactant and product is at its lowest found, in a cell of its own with the whole layer. But H2* was sought by landing the free molecule, so a lower form may lie behind a barrier. A path may pass through such a form, and the values still count from the given one.", "the_layer_alone_in_rev-vdW-DF2": {"copies_by_their_bonds": {"Al to 2 Al and 1 Sc": 5, "Al to 1 Al": 5, "Al to 1 Al and 1 Sc": 4, "Al to 1 Sc": 2, "Al to 3 Al": 2, "Al to 2 Al": 1}, "contacts_of_bonding_length_between_copies": {"Al–Al": 57}}, "search": "The learned potential PET-MAD began 18 scans and 40 guesses with the bonds half made, and refined the lowest. DFT tried 2 of its lowest paths, and a lower one may exist. Moves between sites are taken to be faster than the step.", "known_errors": ["Against 15 barriers of small molecules on Ru, Rh, Ir and NiAl, derived from measurements (three are those of functionals that match molecular beams, one of them RPBE), the mean absolute error was 0.41 eV (46% of the mean size) in rev-vdW-DF2, 0.50 (55%) in r²SCAN+rVV10, 0.35 (39%) in optB88-vdW and 0.16 (18%) in RPBE. On average rev-vdW-DF2 put the 7 from the gas 0.56 eV (77%) too low, the 5 splittings on the surface 0.29 eV (31%) too low and the 3 recombinations 0.28 eV (22%) too high. In rev-vdW-DF2, 29 differences between them of over 0.2 eV (0.87 on average) were 58% off, and 86% had the right sign. So rev-vdW-DF2 missed our pass mark (0.2 eV and 25%, with differences under 50% off and 85% right in sign). RPBE met it. Trends between faces are barely tested. No measured case had a halogen, a precursor or a large ligand, or was on Mo or a silicide.", "That check is of clean faces. Among spectators only two values were checked, water's binding among O on Ru and CO's barrier to burning among O on Rh (with 0.44 of a layer, against the measured 0.5), and the mean absolute error was 0.18 eV (20% of the mean size) in rev-vdW-DF2, 0.33 (37%) in r²SCAN+rVV10, 0.18 (21%) in optB88-vdW and 0.27 (30%) in RPBE. These are too few for a pass.", "A lower arrangement may exist. A fragment that is no step's reactant has seldom had such a start.", "Of 161 random states and tops on covered faces, a search twice as long from another seed found one lower by over 0.1 eV for 29 (18%), by 1.12 eV at most, and only a higher one for 25. It found one for 1 of the 2 that had none.", "In 14 random cases with no spin in the narrower cells, VASP's r²SCAN+rVV10 gave the saddles' heights over their two ends within 0.008 eV of this program's on average (1.0% of their mean size), and 0.04 eV at worst."], "outcome": "The top is a saddle that was converged on DFT's forces, with a negative curvature along its mode. DFT relaxations from its two sides gave the structures before and after it. Those could stop at 0.05 eV/Å, so either may be a shelf and no true minimum.", "top_above_the_reactants_eV": {"covered": {"r²SCAN+rVV10": 0.76, "optB88-vdW": 0.89, "RPBE": 0.93}, "clean": {"rev-vdW-DF2": 0.46, "r²SCAN+rVV10": 0.43, "optB88-vdW": 0.5, "RPBE": 0.52}}, "top_above_the_free_molecule_eV": {"covered": {"r²SCAN+rVV10": 0.71, "optB88-vdW": 0.82, "RPBE": 0.94, "signs": "agree"}, "clean": {"rev-vdW-DF2": 0.19, "r²SCAN+rVV10": 0.13, "optB88-vdW": 0.23, "RPBE": 0.43}}, "top_above_the_products_eV": {"covered": {"r²SCAN+rVV10": 1.15, "optB88-vdW": 1.72, "RPBE": 1.47}, "clean": {"rev-vdW-DF2": 1.05, "r²SCAN+rVV10": 1.14, "optB88-vdW": 1.1, "RPBE": 1.03}}, "reaction_energy_eV": {"covered": {"rev-vdW-DF2": -0.66, "r²SCAN+rVV10": -0.39, "RPBE": -0.54, "signs": "agree"}, "clean": {"r²SCAN+rVV10": -0.71, "optB88-vdW": -0.6, "RPBE": -0.52}}, "rise_of_the_top_from_the_clean_face_eV": {"r²SCAN+rVV10": 0.58, "RPBE": 0.51, "signs": "agree"}, "rates": {"about": "By transition-state theory, at kT/h over the highest in free energy of the top and the two sides, with no tunnelling, diffusion or count of equivalent paths. Where two fragments meet, a constant is per site, and is to be multiplied by both coverages. The adsorbate's atoms vibrate harmonically on a rigid slab, with imaginary modes and those under 50 cm⁻¹ raised to that, which understates the entropy of what is loosely bound. They leave out the layer's own vibrations and the entropy of its arrangements.", "°C": [200, 300, 400], "forward": {"rev-vdW-DF2_zero_point_change_to_the_top_eV": -0.05, "rev-vdW-DF2_prefactor_over_the_top_at_300_°C_per_s": "1.3e+10", "log10_rate_constant_per_s": {"rev-vdW-DF2": [2.0, 3.3, 4.3], "r²SCAN+rVV10": [2.8, 3.9, 4.8], "optB88-vdW": [1.4, 2.8, 3.8], "RPBE": [1.0, 2.5, 3.5], "range": [1.8, 1.4, 1.3], "range_without_RPBE": [1.4, 1.1, 1.0]}}, "backward": {"rev-vdW-DF2_zero_point_change_to_the_top_eV": -0.08, "rev-vdW-DF2_prefactor_over_the_top_at_300_°C_per_s": "6.3e+12", "log10_rate_constant_per_s": {"rev-vdW-DF2": [-2.2, 0.4, 2.3], "r²SCAN+rVV10": [1.4, 3.4, 4.8], "optB88-vdW": [-4.8, -1.7, 0.5], "RPBE": [-2.1, 0.6, 2.4], "range": [6.2, 5.1, 4.3], "range_without_RPBE": [6.2, 5.1, 4.3]}}, "from_the_gas": {"about": "Of an ideal gas that is trapped at every collision, and then either leaves or takes this step, on 15 sites a nm².", "collisions_per_site_and_s_at_10_Pa": [57000.0, 52000.0, 48000.0], "log10_chance_per_collision": {"rev-vdW-DF2": [-9.3, -7.9, -6.9], "r²SCAN+rVV10": [-8.7, -7.4, -6.5], "optB88-vdW": [-9.8, -8.4, -7.3], "RPBE": [-11.0, -9.4, -8.2], "range": [2.3, 2.0, 1.7], "range_without_RPBE": [1.1, 1.0, 0.8]}}}, "in_rev-vdW-DF2": {"apart": {"H2*": "no bond to the slab", "H*": "H to 1 Al"}, "along_the_path": {"before": {"eV_against_the_top_on_the_structures_mesh": -0.81, "parting_H1–H2_Å": 0.75, "bonded": "no bond to the slab"}, "top": {"eV_against_the_top_on_the_structures_mesh": 0.0, "parting_H1–H2_Å": 1.13, "bonded": "H to 1 Al (×2)"}, "after": {"eV_against_the_top_on_the_structures_mesh": -0.68, "parting_H1–H2_Å": 2.51, "bonded": "H to 1 Al; H to 2 Al"}}, "at_the_top": {"bonds_to_the_slab_Å": {"H1–Al(l)": [1.71], "H2–Al(l)": [1.97]}, "bader_charge_e": "not given, as its basins were doubtful", "work_function_eV": {"the_layer_alone": 4.2, "with_it": 4.21}, "wavenumbers_cm-1": "1199i 346 510 554 971 1474", "structure_Å": "H1 0.00 0.00 4.52; H2 -0.68 0.64 3.87; Al(l) 0.25 -0.92 3.09"}}, "notes": ["H2* is bound differently on the clean face (H to 1 Sc (×2)), so the two faces' values are of unlike states."], "doubts": ["Some of these results are doubtful; see the notes after them."], "notes_on_the_results": {"doubts": ["H* moves distant atoms of the slab or the layer by up to 1.47 Å, so its energy may include a change of the face itself."]}, "run_times": ["a search for a fragment's layers with the learned potential PET-MAD (84 atoms): 1,716 s on 16 vCPUs (AMD EPYC).", "anneals by molecular dynamics, and relaxations with a learned potential, and not DFT (83 atoms): 96 s on one shared H100.", "relaxations with a learned potential, and not DFT (83 atoms): 1 s on one shared H100.", "rev-vdW-DF2 relaxation of a slab in our DFT code, 5 runs (83 atoms): 60 to 89 s each on 16 vCPUs (AMD EPYC, Intel Xeon).", "rev-vdW-DF2 single point on a slab in our DFT code, with a search for lower electronic states, 4 runs (83 to 85 atoms): 43 to 574 s each on 16 vCPUs (AMD EPYC, Intel Xeon).", "a search for a fragment's poses with the learned potential PET-MAD (85 atoms): 183 s on 16 vCPUs (Intel Xeon).", "a search for a step's saddles with the learned potential PET-MAD (85 atoms): 3,195 s on 16 vCPUs (Intel Xeon).", "rev-vdW-DF2 search for a saddle and its ends in our DFT code, with the learned potential PET-MAD choosing the steps (85 atoms): 6,424 s on 16 vCPUs (Intel Xeon).", "r²SCAN+rVV10 single point on a slab in our DFT code, with a search for lower electronic states, 2 runs (83 to 85 atoms): 73 to 122 s each on 16 vCPUs (AMD EPYC, Intel Xeon).", "optB88-vdW single point on a slab in our DFT code, with a search for lower electronic states, 2 runs (83 to 85 atoms): 40 to 42 s each on 16 vCPUs (AMD EPYC, Intel Xeon).", "RPBE single point on a slab in our DFT code, with a search for lower electronic states, 2 runs (83 to 85 atoms): 32 to 34 s each on 16 vCPUs (AMD EPYC).", "rev-vdW-DF2 force constants of an adsorbate by finite differences in our DFT code (85 atoms): 98 s on 16 vCPUs (AMD EPYC)."]}